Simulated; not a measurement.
{"formula": "ZrNiAuAl", "space_group": "P6_3mc", "property": "electric field gradients and quadrupole couplings", "method": {"name": "r²SCAN", "program": "our DFT code", "known_error": "These runs use our DFT code's usual PAW data, as the ground state did."}, "notes": ["The gradients are for atoms at rest. Vzz is the tensor's principal value of largest size. A coupling is the size of eQVzz/h, for the isotope's tabulated quadrupole moment Q (Stone, IAEA, INDC(NDS)-0833, 2021).", "Spin–orbit coupling is left out, which can move the gradients at and beside Au. In our tests it moved some heavy elements' by next to nothing, and Bi's in Bi₂Se₃ by over half.", "The gradients are those of the magnetic state, whose order, uneven filling of the orbitals or slight distortion can give a site a gradient or an asymmetry that the structure's symmetry forbids. Where it makes a site's atoms differ, the largest is given. An NQR line leaves out the hyperfine field of that order, which would split it."], "caution": "Some of these results are doubtful; see the notes after them.", "values": {"sites": {"Zr": {"Vzz_1e21_V_per_m2": -6.83, "asymmetry": 0.0, "isotope": "91Zr", "quadrupole_coupling_size_MHz": 29.1, "highest_NQR_line_MHz": 8.72}, "Ni": {"Vzz_1e21_V_per_m2": 0.84, "asymmetry": 0.0, "isotope": "61Ni", "quadrupole_coupling_size_MHz": 3.3, "highest_NQR_line_MHz": 1.65}, "Au": {"Vzz_1e21_V_per_m2": -2.35, "asymmetry": 0.0, "Vzz_axis": "along c (along its bonds to Ni and Zr)", "isotope": "197Au", "quadrupole_coupling_size_MHz": 31.0, "highest_NQR_line_MHz": 15.5}, "Al": {"Vzz_1e21_V_per_m2": 3.96, "asymmetry": 0.0, "isotope": "27Al", "quadrupole_coupling_size_MHz": 14.0, "highest_NQR_line_MHz": 4.21}}}, "structure": {"cell": {"a": 4.255, "c": 8.377}, "sites": [["Zr", "2b", "1/3", "2/3", 0], ["Ni", "2b", "1/3", "2/3", 0.3355], ["Au", "2b", "1/3", "2/3", 0.6654], ["Al", "2a", 0, 0, 0.2754]], "relaxed_in": "r²SCAN", "starting_structure": "a calculated one from the Open Quantum Materials Database"}, "ground_state": {"method": "r²SCAN", "program": "our DFT code", "energy_above_hull_meV_per_atom": 35, "magnetic_order": "ferromagnetic", "kind_of_order_is_decided_in_this_method": false}, "notes_on_the_results": {"notes": ["By Löwdin's projections in our DFT code, Au's d orbitals hold 9.48 electrons, and dxy + dx²−y² − (dxz + dyz)/2 − dz² is +0.01, with z along the axis of Vzz. These counts move charge from anions to cations, so they compare only between sites with like neighbours, and to about 0.03 electron. A positive imbalance makes Vzz more positive, but uneven p orbitals, which aren't counted, often outweigh it.", "The gradient at Au is less sure than the known error says. Those of linear gold(I) were 11 to 38% too small, and those of square-planar gold(III) up to 1.9 mm/s off, most of all where the measured one is near zero.", "The gradient at Ni is less sure than the known error says. In our repeats of gradients over 0.3 × 10²¹ V/m² that passed our other checks, our DFT code's and VASP's sizes differed by over a quarter at 17 of 48 sites of Ni, against 4% of the sites of most other elements.", "At Zr, Ni and Al, a coarser mesh of k-points may change the gradient by up to a quarter, or by 0.04 × 10²¹ V/m² where it is small.", "The remaining notes are on the crystal's structure and ground state.", "The magnetic order is undecided, since the lowest states are too close to rank with confidence. DFT often gives a metal weak moments that the real one lacks, so this one's may not be real."]}, "run_times": {"this_property": ["Our DFT code, r²SCAN single point with electric field gradients (8 atoms, 3,610 k-points, spin-polarised): 8.7 min on 4 vCPUs (Intel Xeon).", "Our DFT code, r²SCAN single point with electric field gradients on a coarser k-mesh as a check (8 atoms, 1,800 k-points, spin-polarised): 1.8 min on 4 vCPUs (Intel Xeon).", "Our DFT code, r²SCAN single point (8 atoms, 864 k-points, spin-polarised): 52 s on 4 vCPUs (AMD EPYC).", "Together these used 45 vCPU-minutes."]}}